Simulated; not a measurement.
{"formula": "Zr6AgAu", "space_group": "Pm-3", "property": "optical response and colour of a metal", "method": {"name": "r²SCAN", "program": "dft", "known_error": "In our tests on 21 metals, its reflectance near 633 nm missed the measured one by 4 percentage points in the median, but by 19 to 28 in copper, TiN and AuAl₂, and in an earlier test by 38 in VN."}, "notes": ["The spectrum is that of independent particles, without local fields or spin–orbit coupling. The free electrons' damping isn't calculated, but taken as 0.1 eV. The transitions between bands are smeared by 0.1 eV, and their lifetimes, which would smooth peaks and dips, are left out.", "A reflectance is a flat surface's at normal incidence, and the colour is that of its mirror reflection in daylight. They and ε are means over polarisations. The film is free-standing and has that mean ε, and the sunlight is AM1.5G. The sphere is far smaller than the wavelength, and a value for a range is a mean over photon energy. The dip is the lowest clear local minimum from 390 to 750 nm, and its place is only rough.", "The lowest plasmon is taken as the first energy at which ε₁ rises through zero with an ε₂ under 2, or under 5 if that zero is sharp. The strongest peak of energy loss can lie far higher. Over 8 eV ε₁ often grazes zero, so the plasmon can be many eV wide, and another zero could have counted. Its energy hasn't been tested against measurement."], "values": {"unscreened_plasma_energy_of_free_electrons_eV": 3.82, "lowest_plasmon_eV": 15.55, "interband_onset_eV": null, "reflectance_percent": {"450 nm": 58, "550 nm": 70, "633 nm": 70, "650 nm": 71}, "permittivity_at_633_nm": {"ε1": -15, "ε2": 24}, "dip_in_reflectance": {"wavelength_nm": 450, "reflectance_percent": 58}, "interband_ε2": {"0.5 eV": 66, "0.75 eV": 45, "1 eV": 53, "1.25 eV": 41, "1.5 eV": 45, "2 eV": 23, "3 eV": 9.9, "5 eV": 7.3}, "plasmonic_quality_−ε1/ε2_at_633_nm": 0.6, "colour_CIELAB": {"L*": 86, "a*": 0, "b*": 6, "C*": 6}, "sunlight_absorbed_by_an_opaque_piece_percent": 33, "daylight_through_a_10_nm_film_percent": 21, "absorption_of_a_small_sphere_in_water_um2_per_um3": {"400 to 700 nm": 16, "700 to 1350 nm": 3.2}, "mean_interband_ε2_from_800_to_2500_nm": 48}, "structure": {"cell": {"a": 5.529}, "sites": [["Zr", "6f", 0.2518, 0, 0.5], ["Ag", "1a", 0, 0, 0], ["Au", "1b", 0.5, 0.5, 0.5]], "relaxed_in": "r²SCAN", "starting_structure": "a calculated one from the Alexandria database"}, "ground_state": {"method": "r²SCAN", "program": "dft", "energy_above_hull_meV_per_atom": 34, "magnetic_order": "none"}, "notes_on_the_results": {"notes": ["The mean ε₁ first rises through zero at 0.76 eV, but with an ε₂ of 49 that is too damped to count as a plasmon. The lowest zero that is sharp, or has little loss, is the plasmon at 15.55 eV.", "Up to 8 eV, the mean ε₂ of the transitions between bands has a local peak of 10 at 6.0 eV. It is already over 1 at 0.3 eV, the lowest energy that is looked at, so no onset is given. A clear window, in which it stays under 1 just above the plasmon, is looked for only where the plasmon lies under 5 eV.", "Between 0.5 and 5 eV, a small sphere of it in water absorbs with its most prominent peak at 3.72 eV, where its cross-section for each volume is 62 μm² per μm³ and ε is −2.0 + 6.0i. The sphere's plasmon needs ε₁ near −3.5 and a small ε₂."]}, "run_times": {"this_property": ["r²SCAN single point with independent-particle optics (8 atoms, 432 k-points, 136 bands, k·p interpolation between the k-points): 43 s on 4 vCPUs (AMD EPYC)."]}}